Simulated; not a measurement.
{"step": "Sc(acac)2* → Sc(acac)* + acac*", "abbreviations": {"acac": "acetylacetonate, C5H7O2"}, "face": "Al₃Sc(111)", "about": "Part of a network of reactions for the thermal atomic layer deposition of Al3Sc on itself. The slab was cut from the crystal at rev-vdW-DF2's lattice (a = 4.094 Å), and is 7.3 Å thick, with its lowest 50% of atoms held and Al and Sc outermost. In rev-vdW-DF2 it had the lowest surface energy of 9 endings of 5 low-index faces that aren't polar, each in its smallest cell, at chemical potentials midway between those of the film's equilibria with its two neighbouring solids. In rev-vdW-DF2's tests of this slab with Cl, CO and an adatom, a finer k-mesh than the energies' moved an energy of adsorption by up to 0.03 eV (2.3%), a wider cell (where the site was the same) by 0.04 eV (2.8%), and more held layers by 0.11 eV (7.6%), where the percentages are of those energies' mean size.", "method": "Plane-wave PAW DFT in our DFT code. rev-vdW-DF2 made the structures and vibrations, from starts that learned potentials proposed, and r²SCAN+rVV10, optB88-vdW and RPBE are single points on those structures. optB88-vdW is close kin to rev-vdW-DF2, so their agreement shows little, and RPBE has no dispersion, so it binds large fragments too weakly. A star marks what is adsorbed. Each fragment is alone in its cell on a clean face, where a film that grows is crowded and rough. Energies are electronic, with no zero-point energy unless they say so. The slab is Al84Sc28, with its lowest 56 atoms held, in a cell of 2.03 nm² by 27.5 Å, with a dipole correction. Its k-mesh is 2×2 shifted for structures and 2×2 shifted for energies, which are extrapolated from a Gaussian smearing of 0.2 eV. Each energy had a search for lower electronic states. rev-vdW-DF2's also tested for a magnet, and the other methods have spin only where it found one. Wavenumbers are with the slab held still, so by the reduced mass the stretch of a bond to one of its atoms is too low, by up to about half where that atom is much the lighter. Reactants and products are each at their lowest found, and apart, from runs that aren't among those timed here. Atoms count as bonded within 1.22 times the sum of their covalent radii plus 0.1 Å, and hollows of different stacking aren't told apart.", "search": "The learned potential PET-MAD began 32 scans, and refined the lowest, which it also tried at 24 other places. Another learned potential climbed from 32 copies of the lowest tops. DFT tried 3 of the lowest paths, and a lower one may exist. Moves between sites and conformers are taken to be faster than the step. One calculator jumped between all these structures, which is the likely cause of any warning on its trajectory's energy.", "known_errors": ["Against 15 barriers of small molecules on Ru, Rh, Ir and NiAl, derived from measurements (three are those of functionals that match molecular beams, one of them RPBE), the mean absolute error was 0.41 eV (46% of the mean size) in rev-vdW-DF2, 0.50 (55%) in r²SCAN+rVV10, 0.35 (39%) in optB88-vdW and 0.16 (18%) in RPBE. On average rev-vdW-DF2 put the 7 from the gas 0.56 eV (77%) too low, the 5 splittings on the surface 0.29 eV (31%) too low and the 3 recombinations 0.28 eV (22%) too high. In rev-vdW-DF2, 29 differences between them of over 0.2 eV (0.87 on average) were 58% off, and 86% had the right sign. So rev-vdW-DF2 missed our pass mark (0.2 eV and 25%, with differences under 50% off and 85% right in sign). RPBE met it. Trends between faces are barely tested. No measured case had a halogen, a precursor or a large ligand, or was on Mo or a silicide.", "In all 26 whole reactions that were checked against tabulated enthalpies (of metal halides, carbonyls and RuO₄), all four methods put the way from the gaseous precursor to the film too far uphill, by a mean 1.6 to 1.9 eV a molecule (47% to 57% of the mean size). Their spread doesn't show this error, and how it's shared among the steps is unknown.", "A random 162 steps were searched again on PET-MAD alone, about three times as hard and from another seed. In rev-vdW-DF2 its top was over 0.1 eV lower (about 14% of a typical barrier) in 24, and that much higher in 11. Only 10 of the lower ones were converged saddles that lead to the products, and those were at most 0.5 eV lower.", "As a test of the program alone, VASP made r²SCAN+rVV10 single points on the same structures for 1099 steps of smaller fragments without spin. Its barriers differed from our DFT code's by a mean 0.004 eV (0.6% of their mean size), and by at most 0.03."], "outcome": "The top is a saddle that was converged on DFT's forces, with a negative curvature along its mode. DFT relaxations from its two sides gave the structures before and after it. Those could stop at 0.05 eV/Å, so either may be a shelf and no true minimum.", "top_above_the_reactants_eV": {"rev-vdW-DF2": 0.76, "r²SCAN+rVV10": 0.83, "optB88-vdW": 0.76, "RPBE": 0.06, "range": "0.77 eV, 128% of their mean size (0.07 eV without RPBE)"}, "reaction_energy_eV": {"rev-vdW-DF2": 0.62, "r²SCAN+rVV10": 0.66, "optB88-vdW": 0.67, "RPBE": -0.34, "range": "1.01 eV, 176% of their mean size (0.05 eV without RPBE)", "signs": "differ, but only by RPBE's"}, "rates": {"about": "By transition-state theory, at kT/h over the highest in free energy of the top and the two sides, with no tunnelling, diffusion or count of equivalent paths. Where two fragments meet, a constant is per site, and is to be multiplied by both coverages. The adsorbate's atoms vibrate harmonically on a rigid slab, with imaginary modes and those under 50 cm⁻¹ raised to that, which understates the entropy of what is loosely bound.", "°C": [200, 300, 400], "forward": {"rev-vdW-DF2_zero_point_change_to_the_top_eV": 0.01, "rev-vdW-DF2_prefactor_over_the_top_at_300_°C_per_s": "6.6e+13", "log10_rate_constant_per_s": {"rev-vdW-DF2": [5.5, 7.0, 8.0], "r²SCAN+rVV10": [4.8, 6.4, 7.5], "optB88-vdW": [5.5, 7.0, 8.0], "RPBE": [13.0, 13.1, 13.1], "range": [8.2, 6.7, 5.6], "range_without_RPBE": [0.7, 0.6, 0.5]}}, "backward": {"rev-vdW-DF2_zero_point_change_to_the_top_eV": -0.04, "rev-vdW-DF2_prefactor_over_the_top_at_300_°C_per_s": "2.1e+12", "log10_rate_constant_per_s": {"rev-vdW-DF2": [11.1, 11.4, 11.5], "r²SCAN+rVV10": [10.8, 11.1, 11.3], "optB88-vdW": [11.6, 11.8, 11.9], "RPBE": [8.5, 9.1, 9.5], "range": [3.1, 2.7, 2.4], "range_without_RPBE": [0.8, 0.7, 0.6]}}}, "in_rev-vdW-DF2": {"apart": {"Sc(acac)2*": "Sc to 3 Al and 2 Sc; C to 1 Sc (×2); C to 1 Al and 1 Sc (×2); O to 1 Al and 1 Sc (×2)", "Sc(acac)*": "Sc to 3 Al and 1 Sc; O to 1 Sc", "acac*": "O to 1 Al and 1 Sc (×2)"}, "along_the_path": {"before": {"eV_against_the_top_on_the_structures_mesh": -0.32, "parting_Sc1–C20_Å": 2.37, "bonded": "Sc to 3 Al and 1 Sc; O to 1 Sc; O to 1 Al and 1 Sc; O to 2 Al and 1 Sc"}, "top": {"eV_against_the_top_on_the_structures_mesh": 0.0, "parting_Sc1–C20_Å": 3.26, "bonded": "Sc to 3 Al and 1 Sc; O to 1 Sc; O to 1 Al and 1 Sc (×2)"}, "after": {"eV_against_the_top_on_the_structures_mesh": -0.03, "parting_Sc1–C20_Å": 3.94, "bonded": "Sc to 3 Al and 1 Sc; O to 1 Sc; O to 1 Al and 1 Sc (×2)"}}, "at_the_top": {"bonds_to_the_slab_Å": {"Sc1–Al(s)": [2.79, 2.79, 3.08], "Sc1–Sc(s)": [3.33], "O7–Sc(s)": [2.27], "O21–Al(s)": [1.93], "O21–Sc(s)": [2.15], "O29–Al(s)": [1.96], "O29–Sc(s)": [2.17]}, "own_bonds_Å": {"C2–C6": 1.49, "Sc1–O7": 2.13, "C6–O7": 1.32, "C6–C8": 1.4, "C8–C10": 1.4, "C10–C11": 1.5, "Sc1–O15": 1.99, "C10–O15": 1.3, "C16–C20": 1.49, "C20–O21": 1.34, "C20–C22": 1.4, "C22–C24": 1.39, "C24–C25": 1.49, "C24–O29": 1.34}, "bader_charge_e": -0.99, "bader_charges_e": {"Sc1": 1.56, "C2": 0.0, "C6": 0.64, "O7": -1.24, "C8": -0.04, "C10": 0.69, "C11": 0.03, "O15": -1.2, "C16": -0.0, "C20": 0.5, "O21": -1.38, "C22": -0.02, "C24": 0.57, "C25": 0.02, "O29": -1.37}, "work_function_eV": {"clean": 4.43, "with_it": 3.41}, "d_band_centre_of_the_bonded_atoms_when_clean_eV": 1.96, "largest_move_of_a_slab_atom_Å": 0.33, "wavenumbers_cm-1": "41i 34 39 53 60 81 107 115 117 130 137 151 156 163 168 174 178 197 205 225 239 249 257 296 322 380 410 418 443 447 501 511 541 550 617 633 641 792 794 898 908 911 933 976 993 995 997 999 1006 1006 1008 1138 1170 1237 1260 1285 1317 1339 1342 1352 1354 1362 1377 1393 1394 1401 1417 1419 1422 1449 1453 1517 1522 2811 2859 2872 2890 2900 2923 2939 2986 3034 3036 3044 3047 3098 3106", "structure_Å": "Sc1 0.00 0.00 2.10; C2 -4.23 0.55 3.34; H3 -4.50 1.46 2.77; H4 -4.72 0.58 4.33; H5 -4.64 -0.29 2.76; C6 -2.75 0.42 3.45; O7 -2.09 0.36 2.31; C8 -2.15 0.39 4.72; H9 -2.83 0.48 5.57; C10 -0.79 0.29 5.01; C11 -0.28 0.34 6.42; H12 -1.09 0.44 7.15; H13 0.41 1.19 6.53; H14 0.30 -0.57 6.64; O15 0.11 0.15 4.08; C16 1.25 -2.86 3.37; H17 1.91 -3.75 3.42; H18 1.05 -2.50 4.39; H19 1.84 -2.10 2.83; C20 0.00 -3.22 2.64; O21 0.20 -3.62 1.38; C22 -1.25 -3.35 3.26; H23 -1.32 -3.05 4.30; C24 -2.40 -3.89 2.68; C25 -3.69 -4.06 3.40; H26 -4.00 -5.12 3.40; H27 -4.49 -3.51 2.86; H28 -3.63 -3.70 4.43; O29 -2.43 -4.28 1.40; Sc(s) -2.61 0.56 0.11; Al(s) 2.25 -0.37 0.02; Al(s) -0.51 -1.27 -0.33; Al(s) 0.06 1.64 -0.15; Sc(s) 1.69 -3.23 -0.12; Al(s) -1.03 -4.25 0.03; Sc(s) -3.78 -5.10 -0.09"}}, "notes": ["Whatever has over nine atoms other than H is in a wider cell than the rest. Each energy is taken against its own cell's clean slab."], "run_times": ["a search for a fragment's poses with the learned potential PET-MAD (141 atoms): 1,762 s on 16 vCPUs (Intel Xeon).", "a search for a step's saddles with the learned potential PET-MAD (141 atoms): 4,683 s on 16 vCPUs (AMD EPYC).", "rev-vdW-DF2 search for a saddle and its ends in our DFT code, with the learned potential PET-MAD choosing the steps, 2 runs (141 atoms): 991 to 1,955 s each on 16 vCPUs (AMD EPYC, Intel Xeon).", "rev-vdW-DF2 relaxation of a slab in our DFT code (112 atoms): 53 s on 16 vCPUs (AMD EPYC).", "rev-vdW-DF2 single point on a slab in our DFT code, with a search for lower electronic states, 3 runs (112 to 141 atoms): 47 to 405 s each on 16 vCPUs (AMD EPYC).", "r²SCAN+rVV10 single point on a slab in our DFT code, with a search for lower electronic states, 2 runs (112 to 141 atoms): 138 to 153 s each on 16 vCPUs (AMD EPYC).", "optB88-vdW single point on a slab in our DFT code, with a search for lower electronic states, 2 runs (112 to 141 atoms): 37 to 175 s each on 16 vCPUs (AMD EPYC, Intel Xeon).", "RPBE single point on a slab in our DFT code, with a search for lower electronic states, 2 runs (112 to 141 atoms): 37 to 105 s each on 16 vCPUs (AMD EPYC, Intel Xeon).", "searches for saddles and their ends with a learned potential, and not DFT (141 atoms): 14 s on one shared H100.", "rev-vdW-DF2 force constants of an adsorbate by finite differences in our DFT code, 5 runs (141 atoms): 850 to 1,872 s each on 16 vCPUs (AMD EPYC, Intel Xeon)."]}